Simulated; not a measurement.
{"formula": "Fe3C", "space_group": "P6_322", "property": "phonon-limited electrical resistivity", "method": {"name": "Harmonic phonons and their coupling to each spin's electrons by linear response in PBEsol, without spin–orbit coupling, and then the Boltzmann equation with the spins held in the ground state's order, whose result our own script scales to the converged plasma energies", "program": "dft", "known_error": "It leaves out magnons and disorder of the spins, and in our tests it gave 0.24 to 0.79 times the measured resistivities of seven magnets that are ordered at 300 K, and Fe's current a polarisation of 21%, against 77% measured in a film (arXiv:2412.20531)."}, "notes": ["The mesh of phonons stands for a supercell 13 Å wide.", "The resistivity that is given without an axis is the inverse of the conductivity's mean over directions, any mean free path is a mean too, and each plasma energy a root mean square.", "The current is shared between the spins by Ziman's formula, as if only phonons scattered, and no collision flipped a spin.", "Magnons and disorder of the spins are left out. They add to the resistivity and mix the two spins' currents, the more so the nearer the ordering temperature is, which isn't calculated here.", "A magnet's phonons are interpolated plainly, with no correction from the mesh for the Fermi surface, which can put λ a fifth or more off.", "These numbers are for spins that are held in order, which can itself make directions differ. If the real crystal orders only below 300 K, or not at all, then at 300 K its current isn't polarised, and any disordered moments may scatter more than the phonons do.", "It's in PBEsol since we don't run r²SCAN's linear response on magnets.", "The remaining notes are on the crystal's structure and ground state.", "r²SCAN puts the magnetic metals Cr, Fe and Co too low in energy beside many of their compounds, so one that has been made can seem unstable, most of all where that element is among its competing phases.", "r²SCAN can give a metal moments that are too large, or that the real one lacks, and can choose the wrong order."], "caution": "Some of these results are doubtful; see the notes after them.", "structure": {"cell": {"a": 4.664, "c": 4.32}, "sites": [["Fe", "6g", 0.3165, 0, 0], ["C", "2c", "1/3", "2/3", 0.25]], "relaxed_in": "r²SCAN", "starting_structure": "a calculated one from the Materials Project"}, "values": {"resistivity_300K_microohm_cm": 25, "resistivity_by_axis_300K_microohm_cm": {"a": 33, "c": 17}, "current_weighted_mean_free_path_300K_nm": 5.2, "currents_spin_polarisation_towards_the_majority_percent": 59, "largest_size_of_that_polarisation_along_any_direction_percent": 63, "carriers_by_spin": {"majority": {"plasma_energy_eV": 3.2, "states_at_fermi_level_per_eV_per_atom": 0.32, "electron_phonon_coupling_lambda": 0.28, "transport_electron_phonon_coupling": 0.29}, "minority": {"plasma_energy_eV": 2.7, "states_at_fermi_level_per_eV_per_atom": 0.56, "electron_phonon_coupling_lambda": 0.78, "transport_electron_phonon_coupling": 0.79}}}, "measured": ["Measured on Fe3C (Pnma): resistivity 100 μΩ cm (polycrystal, 295 K).", "Measured on Fe3C (cementite, Pnma): resistivity 140 μΩ cm (293 K)."], "ground_state": {"method": "r²SCAN", "program": "dft", "energy_above_hull_meV_per_atom": 149, "magnetic_order": "ferromagnetic"}, "notes_on_the_results": {"notes": ["The values aren't for the structure given, but for the one to which it relaxes again in PBEsol, where its volume is 5.5% smaller. The moments within its atoms' spheres are 26% below the ground state's, and its net moment is 5.38 μB per formula unit, against the ground state's 6.98.", "Any mean free path isn't scaled to the converged plasma energies, and its convergence wasn't checked. With an eighth of the points on the mesh for the Fermi surface, the resistivity differs by up to 3%. For a spin that carries much of the current, the density of states on the mesh for the Fermi surface is 6% below the converged one, so λ is probably about as much too low. The phonons' own mesh wasn't refined. The phonons were calculated directly at none of the wavevectors that would double the primitive cell, so an instability there could be missed."]}, "run_times": {"this_property": ["PBEsol single point, 2 runs (8 atoms, spin-polarised): 8 s (150 k-points) and 31 s (1,452 k-points) on 4 vCPUs (Intel Xeon).", "PBEsol relaxation (8 atoms, 576 k-points, spin-polarised, 7 steps): 52 s on 4 vCPUs (Intel Xeon).", "PBEsol DFPT electron–phonon coupling with its ground state and Boltzmann resistivity (8 atoms, 9×9×9 k-mesh, 3×3×3 q-mesh, 20×20×20 fine k- and q-mesh, spin-polarised): 54 min on 60 vCPUs (Intel Xeon).", "Together these used 54 vCPU-hours."]}}